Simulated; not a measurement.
{"formula": "SrNi2Ge", "space_group": "P6_3/mmc", "property": "electric field gradients and quadrupole couplings", "method": {"name": "r²SCAN", "program": "our DFT code", "known_error": "In our tests on 74 crystals, 83 quadrupole couplings of various elements lay typically 10% from the measured ones, and within 25% four times in five, though small ones can be far off."}, "notes": ["The gradients are for atoms at rest. Vzz is the tensor's principal value of largest size. A coupling is the size of eQVzz/h, for the isotope's tabulated quadrupole moment Q (Stone, IAEA, INDC(NDS)-0833, 2021).", "The gradient at Ni is less sure than the known error says. In our repeats of gradients over 0.3 × 10²¹ V/m² that passed our other checks, our DFT code's and VASP's sizes differed by over a quarter at 17 of 48 sites of Ni and 12 of 44 of Ir, against 4% of all others."], "caution": "Some of these results are doubtful; see the notes after them.", "structure": {"cell": {"a": 4.092, "c": 10.502}, "sites": [["Sr", "2c", "1/3", "2/3", 0.25], ["Ni", "4f", "1/3", "2/3", 0.5329], ["Ge", "2a", 0, 0, 0]], "relaxed_in": "r²SCAN", "starting_structure": "a calculated one from the Materials Project"}, "values": {"sites": {"Sr": {"Vzz_1e21_V_per_m2": -9.36, "asymmetry": 0.0, "isotope": "87Sr", "quadrupole_coupling_size_MHz": 69.0, "highest_NQR_line_MHz": 11.5}, "Ni": {"Vzz_1e21_V_per_m2": 3.71, "asymmetry": 0.0, "isotope": "61Ni", "quadrupole_coupling_size_MHz": 14.5, "highest_NQR_line_MHz": 7.26}, "Ge": {"Vzz_1e21_V_per_m2": 13.3, "asymmetry": 0.0, "Vzz_axis": "along c", "isotope": "73Ge", "quadrupole_coupling_size_MHz": 63.0, "highest_NQR_line_MHz": 10.5}}}, "ground_state": {"method": "r²SCAN", "program": "our DFT code", "energy_above_hull_meV_per_atom": 2, "magnetic_order": "none"}, "notes_on_the_results": {"notes": ["By Löwdin's projections, Ge's p orbital along the axis of Vzz holds 1.07 electrons, and the two across it 1.15 each on average. These counts move charge from anions to cations, so they compare only between sites with like neighbours, and to about 0.03 electron. So small an imbalance says little about the gradient.", "At Sr and Ni, a coarser mesh of k-points may change the gradient by up to a quarter, or by 0.04 × 10²¹ V/m² where it is small."]}, "run_times": {"this_property": ["Our DFT code, r²SCAN single point with electric field gradients (8 atoms, 3,200 k-points): 10 s on 16 vCPUs (AMD EPYC).", "Our DFT code, r²SCAN single point with electric field gradients (8 atoms, 1,536 k-points): 30 s on 4 vCPUs (AMD EPYC).", "Our DFT code, r²SCAN single point (8 atoms, 720 k-points): 22 s on 4 vCPUs (Intel Xeon).", "Together these used 6.1 vCPU-minutes."]}}